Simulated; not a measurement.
{"formula": "PdSb2O6", "space_group": "P321", "property": "relaxed structure and formation energy", "method": {"name": "r²SCAN", "program": "dft", "known_error": "On oxides and halides in our tests, it missed measured formation enthalpies by 0.07 eV per atom and volumes by 1% on average. Its competing phases and elements may have used any of our builds. Put on one zero, their energies agreed within 0.13 meV per atom in nine of ten, but about one magnetic run in fifty ended in another state."}, "notes": ["A learned potential took the relaxation's first steps, and DFT finished it. No distortion of lower symmetry was looked for, except any that an order of spins or orbitals brings, so the crystal may be unstable against one.", "The values with spin–orbit coupling rest on a further run, with no atom moved and the spins started along c. All the others leave it out.", "The hull is built from a list of measured and predicted phases of these elements, in the same method. Most of those were relaxed by a learned potential and then loosely by DFT, which in a few left the potential's cell as it was.", "In our tests the cohesive energies of 22 transition metals missed by 0.4 eV per atom on average, and a compound carries its elements' errors in proportion.", "The states at the Fermi level are averaged over about 0.1 eV.", "A label such as Pd1 counts that element's sites, in the structure's order.", "The formation energy is relative to fcc Pd (ferromagnetic in r²SCAN, unlike the real metal; the moments lower that metal by about 10 meV per Pd atom), rhombohedral Sb and O₂ molecules.", "Without a U, r²SCAN can turn an insulating oxide or halide with moments into a metal.", "r²SCAN can give a metal moments that are too large, or that the real one lacks, and can choose the wrong order."], "caution": "Some of these results are doubtful; see the notes after them.", "values": {"formation_energy_eV_per_atom": -1.144, "energy_above_hull_meV_per_atom": 90, "cohesive_energy_eV_per_atom": 4.06, "band_gap_eV": 0.0, "states_at_fermi_level_per_eV_per_atom": 0.14, "unenhanced_sommerfeld_coefficient_mJ_per_K2_per_mol_of_atoms": 0.32, "density_g_per_cm3": 7.11, "volume_Å3_per_atom": 11.57, "magnetic_order": "antiferromagnetic", "kind_of_order_is_decided_in_this_method": false, "net_moment_μB_per_formula_unit": 0.0, "formation_energy_with_spin_orbit_eV_per_atom": -1.134, "band_gap_with_spin_orbit_eV": 0.0, "states_at_fermi_level_with_spin_orbit_per_eV_per_atom": 0.15, "dimensions_of_bonding": 3, "is_polar": false, "nearest_neighbours_Å": {"Sb–O": 1.98, "Pd–O": 2.15}, "neighbours": {"Pd1 and Pd2": "6 O at 2.15 to 2.16 Å [PdO₆ octahedron, angles 81 to 96°]", "Sb1 and Sb2": "6 O at 1.98 to 2.04 Å [SbO₆ octahedron, angles 83 to 99°]", "O1, O2 and O3": "2 Sb at 1.98 to 2.04 Å and 1 Pd at 2.15 to 2.16 Å"}, "shortest_distances_of_other_pairs_Å": {"Pd–Sb": 3.06, "Sb–Sb": 3.74}, "lowest_mixture_of_other_formulas": [{"formula": "Sb2O5", "space_group": "C2/c", "share_of_atoms": 0.778, "formation_energy_eV_per_atom": -1.415}, {"formula": "PdO", "space_group": "P4_2/mmc", "share_of_atoms": 0.222, "formation_energy_eV_per_atom": -0.586, "structure_is_from": "the Materials Project"}], "energy_above_that_mixture_meV_per_atom": 87}, "structure": {"cell": {"a": 8.947, "c": 4.506}, "sites": [["Pd", "1a", 0, 0, 0], ["Pd", "2d", "1/3", "2/3", 0.4995], ["Sb", "3e", 0.3487, 0, 0], ["Sb", "3f", 0.6826, 0, 0.5], ["O", "6g", 0.0957, 0.5595, 0.251], ["O", "6g", 0.11, 0.238, 0.2461], ["O", "6g", 0.2135, 0.4288, 0.7489]], "relaxed_in": "r²SCAN", "before_relaxation": {"source": "a calculated one from the Alexandria database", "space_group": "P321", "cell": {"a": 9.086, "c": 4.611}, "sites": [["Pd", "1a", 0, 0, 0], ["Pd", "2d", "1/3", "2/3", 0.4962], ["Sb", "3e", 0.351, 0, 0], ["Sb", "3f", 0.6849, 0, 0.5], ["O", "6g", 0.1025, 0.5654, 0.2526], ["O", "6g", 0.108, 0.2322, 0.239], ["O", "6g", 0.2153, 0.4352, 0.7394]]}}, "notes_on_the_results": {"notes": ["Through its 6 O, each Pd shares edges with 3 Sb, and corners with 6 Sb. Through its 6 O, Sb1 shares an edge with 1 Pd, and corners with 4 Pd and 6 Sb (Sb–O–Sb 137°). Through its 6 O, Sb2 shares edges with 2 Pd, and corners with 2 Pd and 6 Sb (Sb–O–Sb 137°).", "The crystal lies 90 meV per atom above another structure of this formula, one built by analogy with a form of NiSb₂O₆, in space group P4_2/mnm. That structure has a formation energy of −1.233 eV per atom and 12.0 Å³ per atom, and is listed with 18 atoms in its primitive cell. On its own mesh of k-points, that structure's gap is 0.1 eV in r²SCAN (a full calculation may find another magnetic order, and a gap that differs by about 1 eV).", "The magnetic order is undecided, since the lowest states are too close to rank with confidence."]}, "run_times": {"relaxation_and_ground_state": ["The learned potential PET-MAD, first guess at the structure, which DFT may not use (27 atoms): 9 s on 4 vCPUs (Intel Xeon).", "r²SCAN single point, 2 runs (27 atoms): 27 s (84 k-points, light settings) and 66 s (36 k-points, spin-polarised) on 4 vCPUs (Intel Xeon).", "r²SCAN single point, 15 runs (spin-polarised): from 12 s (27 atoms, 84 k-points, light settings) to 6.1 min (54 atoms, 180 k-points) on 16 vCPUs (Intel Xeon), summing to 18 min.", "r²SCAN relaxation, 4 runs (spin-polarised): from 87 s (27 atoms, 128 k-points, 8 steps) to 8.3 min (54 atoms, 180 k-points, 5 steps) on 16 vCPUs (Intel Xeon), summing to 14 min.", "r²SCAN single point with band energies (54 atoms, 180 k-points, bands at 138 k-points, spin-polarised): 12 min on 16 vCPUs (Intel Xeon).", "r²SCAN single point with density of states (54 atoms, 32 k-points, 256-point k-mesh for the density of states, spin-polarised): 2.1 min on 16 vCPUs (Intel Xeon).", "r²SCAN+SOC single point with density of states (54 atoms, 32 k-points, 256-point k-mesh for the density of states): 13 min on 16 vCPUs (Intel Xeon).", "Together these used 16 vCPU-hours."]}}